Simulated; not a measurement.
{"formula": "Na3SrB5O10", "space_group": "P-1", "property": "effective masses", "method": {"name": "r²SCAN without spin–orbit coupling or phonons, as the bare bands' conductivity masses, averaged over each edge's carriers at 300 K", "program": "The DFT code and BoltzTraP2 26.3.1", "known_error": "We have no test on bands as narrow as its holes', whose masses depend strongly on the functional, and whose real carriers often hop as small polarons, while in our tests the electrons' masses of 12 semiconductors were 8% off HSE06's."}, "notes": ["A carrier's mass is the harmonic mean over directions.", "The distance to the next band is the least at one k-point, among the states within 0.1 eV of the edge.", "Coordinates of k are in the reciprocal axes of the conventional cell.", "The remaining notes are on the crystal's structure and ground state.", "The gap in r²SCAN is typically 20 to 30% too narrow, by our tests."], "structure": {"cell": {"a": 7.265, "b": 7.565, "c": 9.702, "alpha": 80.89, "beta": 70.58, "gamma": 61.78}, "sites": [["Na", "2i", 0.1526, 0.4959, 0.3359], ["Na", "2i", 0.2058, 0.2822, 0.9479], ["Na", "2i", 0.2777, 0.0161, 0.6147], ["Sr", "2i", 0.213, 0.9475, 0.2751], ["B", "2i", 0.139, 0.6763, 0.5802], ["B", "2i", 0.1603, 0.7496, 0.046], ["B", "2i", 0.3032, 0.6261, 0.7865], ["B", "2i", 0.3874, 0.335, 0.636], ["B", "2i", 0.4919, 0.7713, 0.8774], ["O", "2i", 0.0127, 0.7944, 0.4981], ["O", "2i", 0.0212, 0.7781, 0.1799], ["O", "2i", 0.1579, 0.6512, 0.9376], ["O", "2i", 0.1708, 0.7504, 0.6876], ["O", "2i", 0.2341, 0.4675, 0.564], ["O", "2i", 0.3205, 0.8195, 0.0108], ["O", "2i", 0.3348, 0.1995, 0.1427], ["O", "2i", 0.4091, 0.4122, 0.7479], ["O", "2i", 0.4706, 0.6883, 0.7697], ["O", "2i", 0.4945, 0.8573, 0.3959]], "relaxed_in": "r²SCAN", "starting_structure": "a measured one from the Crystallography Open Database"}, "values": {"electron_mass_mₑ": 0.57, "electron_masses_by_direction_mₑ": {"at 12° from [1−10]": 0.5, "at 21° from [11−1]": 0.54, "at 10° from [011]": 0.71}, "electron_density_of_states_mass_mₑ": 0.57, "effective_density_of_conduction_states_at_300_K_per_cm3": 1.1e+19, "conduction_bottom_at": "Γ", "distance_to_the_next_conduction_band_eV": 1.55, "hole_mass_mₑ": 12, "hole_masses_by_direction_mₑ": {"at 3° from the normal to the ac plane": 5.3, "at 18° from [101]": 22, "at 2° from [10−1]": 38}, "hole_density_of_states_mass_mₑ": 11, "effective_density_of_valence_states_at_300_K_per_cm3": 8.8e+20, "valence_top_at": "zone-boundary point k = (0, 0.5, 0.5)", "distance_to_the_next_valence_band_eV": 0.01}, "ground_state": {"method": "r²SCAN", "program": "dft", "energy_above_hull_meV_per_atom": 0, "magnetic_order": "none"}, "run_times": {"this_property": ["r²SCAN single point with band energies, 5 runs (38 atoms, 24 k-points): from 29 s (bands at 261 k-points) to 73 s (bands at 320 k-points) on 16 vCPUs, summing to 3.7 min.", "BoltzTraP2, band interpolation and Boltzmann transport (38 atoms, 8 bands, 604 irreducible k-points): 8 s on 4 vCPUs (AMD EPYC).", "Together these used 59 vCPU-minutes."]}}